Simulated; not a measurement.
{"series": "Capture at the levels of F_i–O_i in 4H-SiC", "what_changes": "the charge", "about": "These values are gathered from the members' own records, and the series may have further members that aren't given here. A pair of members is compared in the methods that have both. The methods disagree on it if two put it in opposite orders, each by more than any stated margin, and it's otherwise too close to tell if one is within that margin. Signs are counted likewise. A percentage is null where the mean size is within the margin. Agreement between methods doesn't show that they're right.", "quantities": [{"quantity": "the level above the valence band, in eV", "methods_and_checks": ["DFT, in supercells of 120 to 224 sites, with the screened hybrid HSE06, r²SCAN with 1/ε∞ of exact exchange (DD-r²SCAN), the middle-range hybrid HISS and plain r²SCAN. Each has its own band edges and its own curves, along the line between the two charges' minima. A small v is a vacancy. HSE06's levels passed their lab check, missing 55 measured ones, mostly in Si, Ge and GaN, by 0.13 eV on average (10% of the gap), while HISS's and r²SCAN's failed it. HSE06's differences within a host missed by 0.14 eV, nearly their own mean size, its only three in oxides were about 0.4 eV too shallow, and no gate oxide or silicon nitride was checked."], "members": [{"member": "(+1/0)", "note": "0 is never the stable charge. Its own record has further notes.", "HSE06": 1.49, "DD-r²SCAN": 1.45, "HISS": 1.79, "r²SCAN": 0.89}, {"member": "(0/-1)", "note": "0 is never the stable charge.", "HSE06": 0.72, "DD-r²SCAN": 0.92, "HISS": 1.04, "r²SCAN": 0.4}], "agreement": {"margin": 0.03, "all methods": {"on_each_member's_sign": {"agree": 2, "disagree": 0}, "on_each_pair's_order": {"disagree": 0}}, "DD-r²SCAN against HSE06": {"on_each_member's_sign": {"agree": 2, "disagree": 0}, "on_each_pair's_order": {"disagree": 0}, "mean_difference": 0.08, "mean_absolute_difference_as_percent_of_the_mean_size": 10.9, "mean_absolute_difference_in_changes_between_members_as_percent_of_their_mean_size": 31.2}, "HISS against HSE06": {"on_each_member's_sign": {"agree": 2, "disagree": 0}, "on_each_pair's_order": {"disagree": 0}, "mean_difference": 0.31, "mean_absolute_difference_as_percent_of_the_mean_size": 28.1, "mean_absolute_difference_in_changes_between_members_as_percent_of_their_mean_size": 2.6}, "r²SCAN against HSE06": {"on_each_member's_sign": {"agree": 2, "disagree": 0}, "on_each_pair's_order": {"disagree": 0}, "mean_difference": -0.46, "mean_absolute_difference_as_percent_of_the_mean_size": 41.6, "mean_absolute_difference_in_changes_between_members_as_percent_of_their_mean_size": 36.4}}}, {"quantity": "the mean of the two charges' relaxation energies, in eV", "methods_and_checks": ["DFT, in supercells of 120 to 224 sites, with the screened hybrid HSE06, r²SCAN with 1/ε∞ of exact exchange (DD-r²SCAN), the middle-range hybrid HISS and plain r²SCAN. Each has its own band edges and its own curves, along the line between the two charges' minima. A small v is a vacancy. These missed their lab check: 20 in HSE06, mostly in GaN, were too large by 0.17 eV on average (53% of their mean), as an offset and not a factor, though changes within a host were good to 28%."], "members": [{"member": "(+1/0)", "note": "0 is never the stable charge. Its own record has further notes. HSE06's, DD-r²SCAN's, HISS's and r²SCAN's rest on an extended curve.", "HSE06": 2.11, "DD-r²SCAN": 2.21, "HISS": 2.43, "r²SCAN": 1.92}, {"member": "(0/-1)", "note": "0 is never the stable charge. HSE06's, DD-r²SCAN's, HISS's and r²SCAN's rest on an extended curve.", "HSE06": 1.26, "DD-r²SCAN": 1.33, "HISS": 1.53, "r²SCAN": 1.19}], "agreement": {"margin": 0.03, "all methods": {"on_each_member's_sign": {"agree": 2, "disagree": 0}, "on_each_pair's_order": {"disagree": 0}}, "DD-r²SCAN against HSE06": {"on_each_member's_sign": {"agree": 2, "disagree": 0}, "on_each_pair's_order": {"disagree": 0}, "mean_difference": 0.085, "mean_absolute_difference_as_percent_of_the_mean_size": 5.0, "mean_absolute_difference_in_changes_between_members_as_percent_of_their_mean_size": 3.5}, "HISS against HSE06": {"on_each_member's_sign": {"agree": 2, "disagree": 0}, "on_each_pair's_order": {"disagree": 0}, "mean_difference": 0.295, "mean_absolute_difference_as_percent_of_the_mean_size": 17.5, "mean_absolute_difference_in_changes_between_members_as_percent_of_their_mean_size": 5.9}, "r²SCAN against HSE06": {"on_each_member's_sign": {"agree": 2, "disagree": 0}, "on_each_pair's_order": {"disagree": 0}, "mean_absolute_difference_as_percent_of_the_mean_size": 7.7, "mean_absolute_difference_in_changes_between_members_as_percent_of_their_mean_size": 14.1}}}, {"quantity": "the classical barrier to capturing an electron, in eV, where the level is in the gap and the curves give one under 2.5", "methods_and_checks": ["DFT, in supercells of 120 to 224 sites, with the screened hybrid HSE06, r²SCAN with 1/ε∞ of exact exchange (DD-r²SCAN), the middle-range hybrid HISS and plain r²SCAN. Each has its own band edges and its own curves, along the line between the two charges' minima. A small v is a vacancy. These missed their lab check: half of 16 in HSE06 were 0.12 to 2.3 eV where the measured activation energy is under 0.09, so a high one doesn't show that the real capture is slow."], "members": [{"member": "(+1/0)", "note": "0 is never the stable charge. Its own record has further notes. HSE06's, DD-r²SCAN's, HISS's and r²SCAN's rest on an extended curve.", "DD-r²SCAN": 0.07, "r²SCAN": 0.09}, {"member": "(0/-1)", "note": "0 is never the stable charge."}]}, {"quantity": "the classical barrier to capturing a hole, in eV, where the level is in the gap and the curves give one under 2.5", "methods_and_checks": ["DFT, in supercells of 120 to 224 sites, with the screened hybrid HSE06, r²SCAN with 1/ε∞ of exact exchange (DD-r²SCAN), the middle-range hybrid HISS and plain r²SCAN. Each has its own band edges and its own curves, along the line between the two charges' minima. A small v is a vacancy. These missed their lab check: half of 16 in HSE06 were 0.12 to 2.3 eV where the measured activation energy is under 0.09, so a high one doesn't show that the real capture is slow."], "members": [{"member": "(+1/0)", "note": "0 is never the stable charge. Its own record has further notes.", "HSE06": 0.03, "DD-r²SCAN": 0.02, "HISS": 0.01}, {"member": "(0/-1)", "note": "0 is never the stable charge. HSE06's, DD-r²SCAN's, HISS's and r²SCAN's rest on an extended curve.", "HSE06": 0.02, "DD-r²SCAN": 0.0, "HISS": 0.01}]}]}